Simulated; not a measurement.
{"formula": "Nb2Ni2Ru", "space_group": "P4/mbm", "property": "electric field gradients and quadrupole couplings", "method": {"name": "r²SCAN", "program": "our DFT code", "known_error": "In our tests on 74 crystals, 83 quadrupole couplings of various elements lay typically 10% from the measured ones, and within 25% four times in five, though small ones can be far off."}, "notes": ["The gradients are for atoms at rest. Vzz is the tensor's principal value of largest size. A coupling is the size of eQVzz/h, for the isotope's tabulated quadrupole moment Q (Stone, IAEA, INDC(NDS)-0833, 2021).", "The gradient at Ni is less sure than the known error says. In our repeats of gradients over 0.3 × 10²¹ V/m² that passed our other checks, our DFT code's and VASP's sizes differed by over a quarter at 17 of 48 sites of Ni and 12 of 44 of Ir, against 4% of all others."], "caution": "Some of these results are doubtful; see the notes after them.", "values": {"sites": {"Nb": {"Vzz_1e21_V_per_m2": -2.38, "asymmetry": 0.91, "Vzz_axis": "at right angles to c", "isotope": "93Nb", "quadrupole_coupling_size_MHz": 18.4, "highest_NQR_line_MHz": 2.85}, "Ni": {"Vzz_1e21_V_per_m2": 7.7, "asymmetry": 0.58, "isotope": "61Ni", "quadrupole_coupling_size_MHz": 30.1, "highest_NQR_line_MHz": 15.9}, "Ru": {"Vzz_1e21_V_per_m2": 4.96, "asymmetry": 0.0, "isotope": "101Ru", "quadrupole_coupling_size_MHz": 55.2, "highest_NQR_line_MHz": 16.6}}}, "structure": {"cell": {"a": 6.716, "c": 3.118}, "sites": [["Nb", "4g", 0.1809, 0.6809, 0], ["Ni", "4h", 0.3772, 0.8772, 0.5], ["Ru", "2b", 0, 0, 0.5]], "relaxed_in": "r²SCAN", "starting_structure": "a calculated one from the Alexandria database"}, "ground_state": {"method": "r²SCAN", "program": "our DFT code", "energy_above_hull_meV_per_atom": 72, "magnetic_order": "none"}, "notes_on_the_results": {"notes": ["By Löwdin's projections, Nb's d orbitals hold 4.36 electrons, and dxy + dx²−y² − (dxz + dyz)/2 − dz² is −0.04, with z along the axis of Vzz. These counts move charge from anions to cations, so they compare only between sites with like neighbours, and to about 0.03 electron. A positive imbalance makes Vzz more positive, but uneven p orbitals, which aren't counted, often outweigh it.", "At Ni and Ru, a coarser mesh of k-points may change the gradient by up to a quarter, or by 0.04 × 10²¹ V/m² where it is small.", "Where the asymmetry is near 1, Vzz's sign and axis say little."]}, "run_times": {"this_property": ["Our DFT code, r²SCAN single point with electric field gradients (10 atoms, 2,754 k-points): 27 s on 16 vCPUs (Intel Xeon).", "Our DFT code, r²SCAN single point with electric field gradients (10 atoms, 1,274 k-points): 66 s on 4 vCPUs (Intel Xeon).", "Our DFT code, r²SCAN single point (10 atoms, 648 k-points): 48 s on 4 vCPUs (Intel Xeon).", "Together these used 15 vCPU-minutes."]}}